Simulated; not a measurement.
{"material": "amorphous Sn₀.₈Hf₀.₂O₁.₂₂N₀.₅₂ on GaN", "family": "amorphous insulators on GaN and silicon carbide", "design": {"channel": "GaN", "host": "Sn", "guest": "Hf", "share": 0.2, "nitrogen": 0.3}, "what": "one periodic stack of amorphous Sn₀.₈Hf₀.₂O₁.₂₂N₀.₅₂ and GaN(0001), with two interfaces", "formula": "Ga120Hf9Sn36H18N146O60", "method": "Quenched from the melt with the learned potential PET-MAD, and partly relaxed in r²SCAN with the channel's inner planes held. The barriers use this stack's line-up, HSE06 edges for the channel, and dielectric-dependent PBE0 edges for the vibrating glass. The channel is two mirrored halves, whose backs are capped with hydrogen and face each other across a gap.", "check_against_measurements": {"summary": "Barriers for holes were compared with 18 photoemission values from three groups, mostly of simple oxides on GaN. A change of insulator within one group's values was 0.63 eV off, against 1.03 eV for predicting no change, but among the metal oxides alone it was hardly better than predicting no change. Barriers for electrons failed the same check (1.6 eV off, no better than no change), and oxynitrides, the interface's own dipole and the other properties are unchecked.", "properties": {"barrier for holes": {"bar": "missed, with an error in a change of 0.63 eV, where 0.5 was allowed and predicting no change gives 1.03", "least_change_taken_as_resolved": "0.65 eV"}}, "failed": {"barrier for electrons": "an error in a change of 1.63 eV, against a bar of 0.50 and 1.60 for predicting no change"}}, "caveats": ["By our own rule, a cell is partly crystallised if its cations' strongest Bragg peak is over half a perfect crystal's. Glassy ones have 0.15 to 0.4 of it, and some lie between.", "The hybrid's gaps of these glasses can miss those of real films by about 2 eV either way. Silica's is 9.9 eV against a measured 8.9 (Afanas'ev and Stesmans, 2000), and MgO's barriers on GaN are 2.3 eV for holes and 0.1 for electrons, against a measured 1.2 and 2.8 (Supardan and colleagues, 2019)."], "caution": "Some of these results are doubtful; see the notes after them.", "quench_ps": 13.8, "partly_crystallised": false, "strongest_bragg_peak_of_the_cations": 0.25, "barriers_ev": {"electrons": -0.437, "holes": -0.28}, "r2scan_gap_at_one_k_point_ev": 0.104, "largest_force_left_ev_angstrom": 0.287, "structure_from_learned_potential": {"lattice_angstrom": [[9.567, 5.524, 0.0], [-9.567, 5.524, 0.0], [0.0, 0.0, 49.202]], "sites_fractional": [["Ga", 0.0026, 0.505, 0.5685], ["Ga", 0.1713, 0.8435, 0.5694], ["Ga", 0.0047, 0.007, 0.5733], ["Ga", 0.1696, 0.3378, 0.5707], ["Ga", 0.3364, 0.6722, 0.5668], ["Ga", 0.3375, 0.1775, 0.5717], ["Ga", 0.5067, 0.5059, 0.5696], ["Ga", 0.6744, 0.8375, 0.5714], ["Ga", 0.5041, 0.9974, 0.5716], ["Ga", 0.665, 0.3313, 0.5677], ["Ga", 0.8346, 0.6706, 0.57], ["Ga", 0.839, 0.1707, 0.5732], ["N", 0.1683, 0.6741, 0.5558], ["N", 0.3413, 0.0093, 0.5587], ["N", 0.169, 0.1711, 0.5577], ["N", 0.3366, 0.5028, 0.5575], ["N", 0.5064, 0.8366, 0.5565], ["N", 0.5012, 0.3369, 0.5564], ["N", 0.6703, 0.6698, 0.5564], ["N", 0.8398, 0.0069, 0.5582], ["N", 0.6704, 0.1656, 0.5578], ["N", 0.8344, 0.502, 0.5574], ["N", 0.0017, 0.8387, 0.5579], ["N", 0.0031, 0.338, 0.5578], ["Ga", 0.1666, 0.6678, 0.5165], ["Ga", 0.3353, 0.002, 0.5181], ["Ga", 0.1663, 0.1664, 0.5181], ["Ga", 0.3336, 0.4994, 0.5174], ["Ga", 0.5021, 0.8348, 0.5172], ["Ga", 0.4992, 0.3333, 0.5171], ["Ga", 0.667, 0.6674, 0.5173], ["Ga", 0.8346, 0.0011, 0.5185], ["Ga", 0.6676, 0.1654, 0.5179], ["Ga", 0.8335, 0.5008, 0.5172], ["Ga", 0.9999, 0.8347, 0.518], ["Ga", 0.9999, 0.3328, 0.5177], ["N", 0.0, 0.5, 0.5045], ["N", 0.1667, 0.8333, 0.5045], ["N", 0.0, 0.0, 0.5045], ["N", 0.1667, 0.3333, 0.5045], ["N", 0.3333, 0.6667, 0.5045], ["N", 0.3333, 0.1667, 0.5045], ["N", 0.5, 0.5, 0.5045], ["N", 0.6667, 0.8333, 0.5045], ["N", 0.5, 0.0, 0.5045], ["N", 0.6667, 0.3333, 0.5045], ["N", 0.8333, 0.6667, 0.5045], ["N", 0.8333, 0.1667, 0.5045], ["Ga", 0.0, 0.5, 0.4647], ["Ga", 0.1667, 0.8333, 0.4647], ["Ga", 0.0, 0.0, 0.4647], ["Ga", 0.1667, 0.3333, 0.4647], ["Ga", 0.3333, 0.6667, 0.4647], ["Ga", 0.3333, 0.1667, 0.4647], ["Ga", 0.5, 0.5, 0.4647], ["Ga", 0.6667, 0.8333, 0.4647], ["Ga", 0.5, 0.0, 0.4647], ["Ga", 0.6667, 0.3333, 0.4647], ["Ga", 0.8333, 0.6667, 0.4647], ["Ga", 0.8333, 0.1667, 0.4647], ["N", 0.1667, 0.6667, 0.4517], ["N", 0.3333, 1.0, 0.4517], ["N", 0.1667, 0.1667, 0.4517], ["N", 0.3333, 0.5, 0.4517], ["N", 0.5, 0.8333, 0.4517], ["N", 0.5, 0.3333, 0.4517], ["N", 0.6667, 0.6667, 0.4517], ["N", 0.8333, 1.0, 0.4517], ["N", 0.6667, 0.1667, 0.4517], ["N", 0.8333, 0.5, 0.4517], ["N", 0.0, 0.8333, 0.4517], ["N", 1.0, 0.3333, 0.4517], ["Ga", 0.1667, 0.6667, 0.4119], ["Ga", 0.3333, 1.0, 0.4119], ["Ga", 0.1667, 0.1667, 0.4119], ["Ga", 0.3333, 0.5, 0.4119], ["Ga", 0.5, 0.8333, 0.4119], ["Ga", 0.5, 0.3333, 0.4119], ["Ga", 0.6667, 0.6667, 0.4119], ["Ga", 0.8333, 1.0, 0.4119], ["Ga", 0.6667, 0.1667, 0.4119], ["Ga", 0.8333, 0.5, 0.4119], ["Ga", 0.0, 0.8333, 0.4119], ["Ga", 1.0, 0.3333, 0.4119], ["N", 0.0, 0.5, 0.3989], ["N", 0.1667, 0.8333, 0.3989], ["N", 0.0, 0.0, 0.3989], ["N", 0.1667, 0.3333, 0.3989], ["N", 0.3333, 0.6667, 0.3989], ["N", 0.3333, 0.1667, 0.3989], ["N", 0.5, 0.5, 0.3989], ["N", 0.6667, 0.8333, 0.3989], ["N", 0.5, 0.0, 0.3989], ["N", 0.6667, 0.3333, 0.3989], ["N", 0.8333, 0.6667, 0.3989], ["N", 0.8333, 0.1667, 0.3989], ["Ga", 0.0, 0.5, 0.3591], ["Ga", 0.1667, 0.8333, 0.3591], ["Ga", 0.0, 0.0, 0.3591], ["Ga", 0.1667, 0.3333, 0.3591], ["Ga", 0.3333, 0.6667, 0.3591], ["Ga", 0.3333, 0.1667, 0.3591], ["Ga", 0.5, 0.5, 0.3591], ["Ga", 0.6667, 0.8333, 0.3591], ["Ga", 0.5, 0.0, 0.3591], ["Ga", 0.6667, 0.3333, 0.3591], ["Ga", 0.8333, 0.6667, 0.3591], ["Ga", 0.8333, 0.1667, 0.3591], ["N", 0.1667, 0.6667, 0.3461], ["N", 0.3333, 1.0, 0.3461], ["N", 0.1667, 0.1667, 0.3461], ["N", 0.3333, 0.5, 0.3461], ["N", 0.5, 0.8333, 0.3461], ["N", 0.5, 0.3333, 0.3461], ["N", 0.6667, 0.6667, 0.3461], ["N", 0.8333, 1.0, 0.3461], ["N", 0.6667, 0.1667, 0.3461], ["N", 0.8333, 0.5, 0.3461], ["N", 0.0, 0.8333, 0.3461], ["N", 1.0, 0.3333, 0.3461], ["H", 0.3333, 1.0, 0.3254], ["H", 0.1667, 0.1667, 0.3254], ["H", 0.3333, 0.5, 0.3254], ["H", 0.5, 0.8333, 0.3254], ["H", 0.6667, 0.6667, 0.3254], ["H", 0.6667, 0.1667, 0.3254], ["H", 0.8333, 0.5, 0.3254], ["H", 0.0, 0.8333, 0.3254], ["H", 1.0, 0.3333, 0.3254], ["Ga", 0.9968, 0.4942, 0.9999], ["Ga", 0.1631, 0.8315, 0.001], ["Ga", 0.9963, 0.9949, 0.9983], ["Ga", 0.1678, 0.332, 0.9995], ["Ga", 0.3313, 0.6637, 0.0027], ["Ga", 0.3304, 0.1601, 0.9997], ["Ga", 0.501, 0.4953, 0.0014], ["Ga", 0.6639, 0.8294, 0.9992], ["Ga", 0.4987, 0.9961, 0.0007], ["Ga", 0.6666, 0.331, 0.0006], ["Ga", 0.8282, 0.6633, 0.9986], ["Ga", 0.8325, 0.1644, 0.9992], ["N", 0.1622, 0.6619, 0.0132], ["N", 0.3319, 0.9965, 0.0138], ["N", 0.1635, 0.1618, 0.0117], ["N", 0.3343, 0.497, 0.0135], ["N", 0.4996, 0.831, 0.0139], ["N", 0.4973, 0.327, 0.0128], ["N", 0.665, 0.6643, 0.0134], ["N", 0.8321, 0.9978, 0.012], ["N", 0.6668, 0.165, 0.0129], ["N", 0.8317, 0.4982, 0.0128], ["N", 0.9946, 0.8299, 0.0128], ["N", 0.9993, 0.3295, 0.0124], ["Ga", 0.1657, 0.6661, 0.053], ["Ga", 0.3334, 0.9996, 0.053], ["Ga", 0.1659, 0.1656, 0.0521], ["Ga", 0.3336, 0.4993, 0.0531], ["Ga", 0.5008, 0.8336, 0.0531], ["Ga", 0.4996, 0.3322, 0.0528], ["Ga", 0.6672, 0.667, 0.0527], ["Ga", 0.8335, 0.9997, 0.0521], ["Ga", 0.667, 0.1665, 0.0527], ["Ga", 0.8333, 0.5005, 0.0525], ["Ga", 0.9989, 0.833, 0.0524], ["Ga", 0.9999, 0.3328, 0.0524], ["N", 0.0, 0.5, 0.0658], ["N", 0.1667, 0.8333, 0.0658], ["N", 0.0, 0.0, 0.0658], ["N", 0.1667, 0.3333, 0.0658], ["N", 0.3333, 0.6667, 0.0658], ["N", 0.3333, 0.1667, 0.0658], ["N", 0.5, 0.5, 0.0658], ["N", 0.6667, 0.8333, 0.0658], ["N", 0.5, 0.0, 0.0658], ["N", 0.6667, 0.3333, 0.0658], ["N", 0.8333, 0.6667, 0.0658], ["N", 0.8333, 0.1667, 0.0658], ["Ga", 0.0, 0.5, 0.1056], ["Ga", 0.1667, 0.8333, 0.1056], ["Ga", 0.0, 0.0, 0.1056], ["Ga", 0.1667, 0.3333, 0.1056], ["Ga", 0.3333, 0.6667, 0.1056], ["Ga", 0.3333, 0.1667, 0.1056], ["Ga", 0.5, 0.5, 0.1056], ["Ga", 0.6667, 0.8333, 0.1056], ["Ga", 0.5, 0.0, 0.1056], ["Ga", 0.6667, 0.3333, 0.1056], ["Ga", 0.8333, 0.6667, 0.1056], ["Ga", 0.8333, 0.1667, 0.1056], ["N", 0.1667, 0.6667, 0.1186], ["N", 0.3333, 1.0, 0.1186], ["N", 0.1667, 0.1667, 0.1186], ["N", 0.3333, 0.5, 0.1186], ["N", 0.5, 0.8333, 0.1186], ["N", 0.5, 0.3333, 0.1186], ["N", 0.6667, 0.6667, 0.1186], ["N", 0.8333, 1.0, 0.1186], ["N", 0.6667, 0.1667, 0.1186], ["N", 0.8333, 0.5, 0.1186], ["N", 0.0, 0.8333, 0.1186], ["N", 1.0, 0.3333, 0.1186], ["Ga", 0.1667, 0.6667, 0.1584], ["Ga", 0.3333, 1.0, 0.1584], ["Ga", 0.1667, 0.1667, 0.1584], ["Ga", 0.3333, 0.5, 0.1584], ["Ga", 0.5, 0.8333, 0.1584], ["Ga", 0.5, 0.3333, 0.1584], ["Ga", 0.6667, 0.6667, 0.1584], ["Ga", 0.8333, 1.0, 0.1584], ["Ga", 0.6667, 0.1667, 0.1584], ["Ga", 0.8333, 0.5, 0.1584], ["Ga", 0.0, 0.8333, 0.1584], ["Ga", 1.0, 0.3333, 0.1584], ["N", 0.0, 0.5, 0.1714], ["N", 0.1667, 0.8333, 0.1714], ["N", 0.0, 0.0, 0.1714], ["N", 0.1667, 0.3333, 0.1714], ["N", 0.3333, 0.6667, 0.1714], ["N", 0.3333, 0.1667, 0.1714], ["N", 0.5, 0.5, 0.1714], ["N", 0.6667, 0.8333, 0.1714], ["N", 0.5, 0.0, 0.1714], ["N", 0.6667, 0.3333, 0.1714], ["N", 0.8333, 0.6667, 0.1714], ["N", 0.8333, 0.1667, 0.1714], ["Ga", 0.0, 0.5, 0.2111], ["Ga", 0.1667, 0.8333, 0.2111], ["Ga", 0.0, 0.0, 0.2111], ["Ga", 0.1667, 0.3333, 0.2111], ["Ga", 0.3333, 0.6667, 0.2111], ["Ga", 0.3333, 0.1667, 0.2111], ["Ga", 0.5, 0.5, 0.2111], ["Ga", 0.6667, 0.8333, 0.2111], ["Ga", 0.5, 0.0, 0.2111], ["Ga", 0.6667, 0.3333, 0.2111], ["Ga", 0.8333, 0.6667, 0.2111], ["Ga", 0.8333, 0.1667, 0.2111], ["N", 0.1667, 0.6667, 0.2242], ["N", 0.3333, 1.0, 0.2242], ["N", 0.1667, 0.1667, 0.2242], ["N", 0.3333, 0.5, 0.2242], ["N", 0.5, 0.8333, 0.2242], ["N", 0.5, 0.3333, 0.2242], ["N", 0.6667, 0.6667, 0.2242], ["N", 0.8333, 1.0, 0.2242], ["N", 0.6667, 0.1667, 0.2242], ["N", 0.8333, 0.5, 0.2242], ["N", 0.0, 0.8333, 0.2242], ["N", 1.0, 0.3333, 0.2242], ["H", 0.3333, 1.0, 0.2449], ["H", 0.1667, 0.1667, 0.2449], ["H", 0.3333, 0.5, 0.2449], ["H", 0.5, 0.8333, 0.2449], ["H", 0.6667, 0.6667, 0.2449], ["H", 0.6667, 0.1667, 0.2449], ["H", 0.8333, 0.5, 0.2449], ["H", 0.0, 0.8333, 0.2449], ["H", 1.0, 0.3333, 0.2449], ["Hf", 0.5674, 0.7645, 0.8836], ["O", 0.4887, 0.0396, 0.7225], ["Sn", 0.6745, 0.4941, 0.9369], ["O", 0.3394, 0.6702, 0.9645], ["Hf", 0.5873, 0.2099, 0.878], ["O", 0.6633, 0.3299, 0.9616], ["O", 0.1796, 0.6975, 0.9158], ["O", 0.1185, 0.6325, 0.6571], ["N", 0.5369, 0.3294, 0.9112], ["O", 0.3665, 0.0779, 0.6548], ["O", 0.968, 0.4076, 0.7767], ["Sn", 0.7841, 0.6613, 0.7435], ["O", 0.5292, 0.9848, 0.6098], ["Sn", 0.4152, 0.5422, 0.7297], ["N", 0.4993, 0.9953, 0.962], ["O", 0.8227, 0.6554, 0.608], ["O", 0.5111, 0.5834, 0.864], ["Sn", 0.4962, 0.1611, 0.9397], ["Sn", 0.3788, 0.2005, 0.8309], ["O", 0.9796, 0.4838, 0.9617], ["N", 0.8248, 0.6626, 0.9596], ["Sn", 0.9524, 0.4858, 0.7383], ["O", 0.3471, 0.4673, 0.6918], ["N", 0.3368, 0.9898, 0.916], ["Sn", 0.4413, 0.402, 0.8848], ["N", 0.6376, 0.7744, 0.6614], ["Hf", 0.2375, 0.2144, 0.7731], ["O", 0.7567, 0.9371, 0.9077], ["O", 0.4823, 0.7992, 0.9191], ["O", 0.0383, 0.8697, 0.6536], ["N", 0.0152, 0.0119, 0.6123], ["N", 0.1135, 0.7271, 0.8593], ["O", 0.4391, 0.7218, 0.7109], ["N", 0.5584, 0.3501, 0.8529], ["O", 0.0014, 0.1158, 0.8708], ["N", 0.4818, 0.8361, 0.7733], ["N", 0.8483, 0.1935, 0.6121], ["O", 0.327, 0.1965, 0.6096], ["O", 0.4163, 0.2815, 0.7928], ["Hf", 0.8315, 0.8275, 0.6346], ["O", 0.8467, 0.8329, 0.7651], ["N", 0.6777, 0.8195, 0.6088], ["O", 0.6471, 0.3144, 0.6054], ["O", 0.9969, 0.3135, 0.912], ["Sn", 0.6632, 0.9935, 0.9397], ["O", 0.1604, 0.3435, 0.7968], ["N", 0.1379, 0.4726, 0.7231], ["N", 0.2276, 0.519, 0.7433], ["O", 0.5193, 0.4995, 0.963], ["Sn", 0.1577, 0.3085, 0.9262], ["O", 0.1048, 0.6724, 0.7569], ["O", 0.1917, 0.2386, 0.6561], ["O", 0.2015, 0.3671, 0.9635], ["Sn", 0.3462, 0.391, 0.6323], ["O", 0.2621, 0.6566, 0.8126], ["N", 0.6595, 0.8218, 0.9605], ["N", 0.6611, 0.1063, 0.6712], ["O", 0.3778, 0.7542, 0.8698], ["Sn", 0.051, 0.8929, 0.8005], ["O", 0.957, 0.7846, 0.7188], ["O", 0.5164, 0.4917, 0.6072], ["Sn", 0.2867, 0.6489, 0.6825], ["N", 0.2151, 0.8189, 0.6985], ["Sn", 0.9507, 0.9858, 0.7363], ["Sn", 0.9132, 0.2104, 0.7864], ["Hf", 0.6877, 0.4837, 0.6303], ["Hf", 0.6699, 0.1678, 0.6275], ["O", 0.302, 0.328, 0.7392], ["O", 0.8017, 0.5063, 0.7557], ["N", 0.7956, 0.6417, 0.6617], ["Sn", 0.1584, 0.2909, 0.6968], ["Sn", 0.6464, 0.5546, 0.8315], ["N", 0.1609, 0.8317, 0.9625], ["Sn", 0.1618, 0.9948, 0.9358], ["Sn", 0.1758, 0.5296, 0.783], ["N", 0.6095, 0.5805, 0.7218], ["O", 0.8815, 0.0119, 0.657], ["O", 0.9085, 0.1494, 0.8237], ["O", 0.4083, 0.0562, 0.8589], ["O", 0.3616, 0.5783, 0.6459], ["O", 0.0032, 0.2984, 0.6712], ["N", 0.9894, 0.8183, 0.9136], ["Sn", 0.6086, 0.5996, 0.6806], ["Sn", 0.1231, 0.6351, 0.6163], ["O", 0.7184, 0.1196, 0.7744], ["N", 0.6631, 0.1598, 0.9164], ["Sn", 0.0005, 0.7127, 0.6788], ["Hf", 0.4721, 0.6292, 0.9435], ["Sn", 0.8527, 0.3267, 0.9334], ["O", 0.1786, 0.8447, 0.6077], ["O", 0.2919, 0.2801, 0.8584], ["Sn", 0.1118, 0.2326, 0.8389], ["O", 0.0753, 0.093, 0.706], ["N", 0.7649, 0.9752, 0.7214], ["Sn", 0.7181, 0.9571, 0.6815], ["O", 0.8183, 0.2818, 0.7228], ["O", 0.9902, 0.9813, 0.9591], ["Sn", 0.8377, 0.3173, 0.6818], ["N", 0.8547, 0.5088, 0.9142], ["O", 0.7953, 0.661, 0.8598], ["N", 0.1681, 0.105, 0.8156], ["N", 0.1485, 0.996, 0.7597], ["Sn", 0.0039, 0.6625, 0.9414], ["O", 0.7609, 0.366, 0.65], ["O", 0.1198, 0.4073, 0.8543], ["O", 0.9226, 0.5191, 0.6983], ["Sn", 0.2022, 0.605, 0.8509], ["Sn", 0.4174, 0.9884, 0.6835], ["Sn", 0.327, 0.8252, 0.943], ["Sn", 0.6764, 0.0858, 0.7356], ["Sn", 0.2831, 0.8694, 0.882], ["O", 0.0127, 0.1438, 0.7632], ["Sn", 0.938, 0.6686, 0.8831], ["O", 0.1709, 0.3475, 0.609], ["O", 0.4161, 0.8346, 0.6611], ["O", 0.324, 0.6932, 0.6039], ["Sn", 0.8172, 0.0838, 0.864], ["Sn", 0.1662, 0.8532, 0.7365], ["O", 0.7441, 0.2111, 0.8604], ["Hf", 0.4996, 0.7785, 0.6286], ["O", 0.6629, 0.8993, 0.8552], ["O", 0.6371, 0.6565, 0.9158], ["O", 0.8263, 0.1654, 0.9608], ["O", 0.5186, 0.4273, 0.6562], ["Hf", 0.826, 0.832, 0.9351], ["O", 0.3292, 0.144, 0.9617], ["O", 0.3465, 0.474, 0.9128], ["N", 0.425, 0.8893, 0.7791], ["Sn", 0.0052, 0.1809, 0.6326], ["O", 0.1926, 0.1617, 0.9145], ["Sn", 0.1957, 0.0162, 0.6308]]}, "structure_after_r2scan": {"lattice_angstrom": [[9.567, 5.524, 0.0], [-9.567, 5.524, 0.0], [0.0, 0.0, 49.202]], "sites_fractional": [["Ga", 0.0014, 0.5028, 0.5688], ["Ga", 0.1696, 0.8406, 0.5689], ["Ga", 0.0021, 0.0029, 0.5724], ["Ga", 0.1682, 0.3356, 0.5701], ["Ga", 0.3342, 0.6694, 0.5673], ["Ga", 0.3354, 0.1749, 0.5717], ["Ga", 0.5044, 0.5031, 0.5697], ["Ga", 0.6723, 0.8344, 0.5711], ["Ga", 0.502, 0.995, 0.5716], ["Ga", 0.6633, 0.3299, 0.5679], ["Ga", 0.8324, 0.667, 0.5702], ["Ga", 0.8359, 0.1684, 0.5722], ["N", 0.168, 0.6724, 0.5555], ["N", 0.3397, 0.0073, 0.5587], ["N", 0.1676, 0.1688, 0.5573], ["N", 0.3354, 0.5014, 0.5573], ["N", 0.5036, 0.8341, 0.5567], ["N", 0.4993, 0.3345, 0.5564], ["N", 0.6688, 0.6669, 0.5563], ["N", 0.8375, 0.0042, 0.5577], ["N", 0.6672, 0.1636, 0.5576], ["N", 0.833, 0.4994, 0.5573], ["N", 0.9996, 0.8348, 0.5576], ["N", 0.0017, 0.3363, 0.5574], ["Ga", 0.1667, 0.6676, 0.5165], ["Ga", 0.3353, 0.002, 0.5182], ["Ga", 0.1664, 0.1663, 0.5179], ["Ga", 0.3336, 0.4995, 0.5174], ["Ga", 0.5016, 0.8344, 0.5174], ["Ga", 0.499, 0.3331, 0.5172], ["Ga", 0.6669, 0.667, 0.5174], ["Ga", 0.8343, 0.0007, 0.5183], ["Ga", 0.667, 0.1653, 0.5179], ["Ga", 0.8334, 0.5005, 0.5173], ["Ga", 0.9994, 0.834, 0.5178], ["Ga", 0.9999, 0.333, 0.5176], ["N", 0.0, 0.5, 0.5045], ["N", 0.1667, 0.8333, 0.5045], ["N", 0.0, 0.0, 0.5045], ["N", 0.1667, 0.3333, 0.5045], ["N", 0.3333, 0.6667, 0.5045], ["N", 0.3333, 0.1667, 0.5045], ["N", 0.5, 0.5, 0.5045], ["N", 0.6667, 0.8333, 0.5045], ["N", 0.5, 0.0, 0.5045], ["N", 0.6667, 0.3333, 0.5045], ["N", 0.8333, 0.6667, 0.5045], ["N", 0.8333, 0.1667, 0.5045], ["Ga", 0.0, 0.5, 0.4647], ["Ga", 0.1667, 0.8333, 0.4647], ["Ga", 0.0, 0.0, 0.4647], ["Ga", 0.1667, 0.3333, 0.4647], ["Ga", 0.3333, 0.6667, 0.4647], ["Ga", 0.3333, 0.1667, 0.4647], ["Ga", 0.5, 0.5, 0.4647], ["Ga", 0.6667, 0.8333, 0.4647], ["Ga", 0.5, 0.0, 0.4647], ["Ga", 0.6667, 0.3333, 0.4647], ["Ga", 0.8333, 0.6667, 0.4647], ["Ga", 0.8333, 0.1667, 0.4647], ["N", 0.1667, 0.6667, 0.4517], ["N", 0.3333, 1.0, 0.4517], ["N", 0.1667, 0.1667, 0.4517], ["N", 0.3333, 0.5, 0.4517], ["N", 0.5, 0.8333, 0.4517], ["N", 0.5, 0.3333, 0.4517], ["N", 0.6667, 0.6667, 0.4517], ["N", 0.8333, 1.0, 0.4517], ["N", 0.6667, 0.1667, 0.4517], ["N", 0.8333, 0.5, 0.4517], ["N", 0.0, 0.8333, 0.4517], ["N", 1.0, 0.3333, 0.4517], ["Ga", 0.1667, 0.6667, 0.4119], ["Ga", 0.3333, 1.0, 0.4119], ["Ga", 0.1667, 0.1667, 0.4119], ["Ga", 0.3333, 0.5, 0.4119], ["Ga", 0.5, 0.8333, 0.4119], ["Ga", 0.5, 0.3333, 0.4119], ["Ga", 0.6667, 0.6667, 0.4119], ["Ga", 0.8333, 1.0, 0.4119], ["Ga", 0.6667, 0.1667, 0.4119], ["Ga", 0.8333, 0.5, 0.4119], ["Ga", 0.0, 0.8333, 0.4119], ["Ga", 1.0, 0.3333, 0.4119], ["N", 0.0, 0.5, 0.3989], ["N", 0.1667, 0.8333, 0.3989], ["N", 0.0, 0.0, 0.3989], ["N", 0.1667, 0.3333, 0.3989], ["N", 0.3333, 0.6667, 0.3989], ["N", 0.3333, 0.1667, 0.3989], ["N", 0.5, 0.5, 0.3989], ["N", 0.6667, 0.8333, 0.3989], ["N", 0.5, 0.0, 0.3989], ["N", 0.6667, 0.3333, 0.3989], ["N", 0.8333, 0.6667, 0.3989], ["N", 0.8333, 0.1667, 0.3989], ["Ga", 0.0, 0.5, 0.3591], ["Ga", 0.1667, 0.8333, 0.3591], ["Ga", 0.0, 0.0, 0.3591], ["Ga", 0.1667, 0.3333, 0.3591], ["Ga", 0.3333, 0.6667, 0.3591], ["Ga", 0.3333, 0.1667, 0.3591], ["Ga", 0.5, 0.5, 0.3591], ["Ga", 0.6667, 0.8333, 0.3591], ["Ga", 0.5, 0.0, 0.3591], ["Ga", 0.6667, 0.3333, 0.3591], ["Ga", 0.8333, 0.6667, 0.3591], ["Ga", 0.8333, 0.1667, 0.3591], ["N", 0.1667, 0.6667, 0.3461], ["N", 0.3333, 1.0, 0.3461], ["N", 0.1667, 0.1667, 0.3461], ["N", 0.3333, 0.5, 0.3461], ["N", 0.5, 0.8333, 0.3461], ["N", 0.5, 0.3333, 0.3461], ["N", 0.6667, 0.6667, 0.3461], ["N", 0.8333, 1.0, 0.3461], ["N", 0.6667, 0.1667, 0.3461], ["N", 0.8333, 0.5, 0.3461], ["N", 0.0, 0.8333, 0.3461], ["N", 1.0, 0.3333, 0.3461], ["H", 0.3333, 1.0, 0.3254], ["H", 0.1667, 0.1667, 0.3254], ["H", 0.3333, 0.5, 0.3254], ["H", 0.5, 0.8333, 0.3254], ["H", 0.6667, 0.6667, 0.3254], ["H", 0.6667, 0.1667, 0.3254], ["H", 0.8333, 0.5, 0.3254], ["H", 0.0, 0.8333, 0.3254], ["H", 1.0, 0.3333, 0.3254], ["Ga", 0.9974, 0.4971, 0.0], ["Ga", 0.1641, 0.8349, 1.0], ["Ga", 0.998, 0.9978, 0.9978], ["Ga", 0.168, 0.335, 0.9993], ["Ga", 0.3314, 0.6661, 0.0028], ["Ga", 0.3295, 0.1618, 0.9998], ["Ga", 0.501, 0.497, 0.0018], ["Ga", 0.6653, 0.8313, 0.9996], ["Ga", 0.4985, 0.9972, 0.0014], ["Ga", 0.6676, 0.3336, 0.0014], ["Ga", 0.8285, 0.6657, 0.9986], ["Ga", 0.8335, 0.1672, 0.0], ["N", 0.1628, 0.6654, 0.013], ["N", 0.3316, 0.9983, 0.0138], ["N", 0.1637, 0.1646, 0.0116], ["N", 0.3345, 0.4993, 0.0136], ["N", 0.5004, 0.8325, 0.0142], ["N", 0.4971, 0.3283, 0.013], ["N", 0.6655, 0.6658, 0.0137], ["N", 0.834, 0.0001, 0.0121], ["N", 0.6668, 0.1665, 0.0134], ["N", 0.8327, 0.501, 0.0131], ["N", 0.9962, 0.8328, 0.0125], ["N", 0.0005, 0.3328, 0.0127], ["Ga", 0.1656, 0.6667, 0.0528], ["Ga", 0.333, 0.9997, 0.053], ["Ga", 0.1657, 0.1659, 0.052], ["Ga", 0.3335, 0.4996, 0.0531], ["Ga", 0.5009, 0.8336, 0.0533], ["Ga", 0.4993, 0.3322, 0.0529], ["Ga", 0.6673, 0.6672, 0.0529], ["Ga", 0.8339, 0.9999, 0.0522], ["Ga", 0.6669, 0.1666, 0.0529], ["Ga", 0.8336, 0.501, 0.0527], ["Ga", 0.999, 0.8333, 0.0522], ["Ga", 0.0002, 0.3334, 0.0525], ["N", 0.0, 0.5, 0.0658], ["N", 0.1667, 0.8333, 0.0658], ["N", 0.0, 0.0, 0.0658], ["N", 0.1667, 0.3333, 0.0658], ["N", 0.3333, 0.6667, 0.0658], ["N", 0.3333, 0.1667, 0.0658], ["N", 0.5, 0.5, 0.0658], ["N", 0.6667, 0.8333, 0.0658], ["N", 0.5, 0.0, 0.0658], ["N", 0.6667, 0.3333, 0.0658], ["N", 0.8333, 0.6667, 0.0658], ["N", 0.8333, 0.1667, 0.0658], ["Ga", 0.0, 0.5, 0.1056], ["Ga", 0.1667, 0.8333, 0.1056], ["Ga", 0.0, 0.0, 0.1056], ["Ga", 0.1667, 0.3333, 0.1056], ["Ga", 0.3333, 0.6667, 0.1056], ["Ga", 0.3333, 0.1667, 0.1056], ["Ga", 0.5, 0.5, 0.1056], ["Ga", 0.6667, 0.8333, 0.1056], ["Ga", 0.5, 0.0, 0.1056], ["Ga", 0.6667, 0.3333, 0.1056], ["Ga", 0.8333, 0.6667, 0.1056], ["Ga", 0.8333, 0.1667, 0.1056], ["N", 0.1667, 0.6667, 0.1186], ["N", 0.3333, 1.0, 0.1186], ["N", 0.1667, 0.1667, 0.1186], ["N", 0.3333, 0.5, 0.1186], ["N", 0.5, 0.8333, 0.1186], ["N", 0.5, 0.3333, 0.1186], ["N", 0.6667, 0.6667, 0.1186], ["N", 0.8333, 1.0, 0.1186], ["N", 0.6667, 0.1667, 0.1186], ["N", 0.8333, 0.5, 0.1186], ["N", 0.0, 0.8333, 0.1186], ["N", 1.0, 0.3333, 0.1186], ["Ga", 0.1667, 0.6667, 0.1584], ["Ga", 0.3333, 1.0, 0.1584], ["Ga", 0.1667, 0.1667, 0.1584], ["Ga", 0.3333, 0.5, 0.1584], ["Ga", 0.5, 0.8333, 0.1584], ["Ga", 0.5, 0.3333, 0.1584], ["Ga", 0.6667, 0.6667, 0.1584], ["Ga", 0.8333, 1.0, 0.1584], ["Ga", 0.6667, 0.1667, 0.1584], ["Ga", 0.8333, 0.5, 0.1584], ["Ga", 0.0, 0.8333, 0.1584], ["Ga", 1.0, 0.3333, 0.1584], ["N", 0.0, 0.5, 0.1714], ["N", 0.1667, 0.8333, 0.1714], ["N", 0.0, 0.0, 0.1714], ["N", 0.1667, 0.3333, 0.1714], ["N", 0.3333, 0.6667, 0.1714], ["N", 0.3333, 0.1667, 0.1714], ["N", 0.5, 0.5, 0.1714], ["N", 0.6667, 0.8333, 0.1714], ["N", 0.5, 0.0, 0.1714], ["N", 0.6667, 0.3333, 0.1714], ["N", 0.8333, 0.6667, 0.1714], ["N", 0.8333, 0.1667, 0.1714], ["Ga", 0.0, 0.5, 0.2111], ["Ga", 0.1667, 0.8333, 0.2111], ["Ga", 0.0, 0.0, 0.2111], ["Ga", 0.1667, 0.3333, 0.2111], ["Ga", 0.3333, 0.6667, 0.2111], ["Ga", 0.3333, 0.1667, 0.2111], ["Ga", 0.5, 0.5, 0.2111], ["Ga", 0.6667, 0.8333, 0.2111], ["Ga", 0.5, 0.0, 0.2111], ["Ga", 0.6667, 0.3333, 0.2111], ["Ga", 0.8333, 0.6667, 0.2111], ["Ga", 0.8333, 0.1667, 0.2111], ["N", 0.1667, 0.6667, 0.2242], ["N", 0.3333, 1.0, 0.2242], ["N", 0.1667, 0.1667, 0.2242], ["N", 0.3333, 0.5, 0.2242], ["N", 0.5, 0.8333, 0.2242], ["N", 0.5, 0.3333, 0.2242], ["N", 0.6667, 0.6667, 0.2242], ["N", 0.8333, 1.0, 0.2242], ["N", 0.6667, 0.1667, 0.2242], ["N", 0.8333, 0.5, 0.2242], ["N", 0.0, 0.8333, 0.2242], ["N", 1.0, 0.3333, 0.2242], ["H", 0.3333, 1.0, 0.2449], ["H", 0.1667, 0.1667, 0.2449], ["H", 0.3333, 0.5, 0.2449], ["H", 0.5, 0.8333, 0.2449], ["H", 0.6667, 0.6667, 0.2449], ["H", 0.6667, 0.1667, 0.2449], ["H", 0.8333, 0.5, 0.2449], ["H", 0.0, 0.8333, 0.2449], ["H", 1.0, 0.3333, 0.2449], ["Hf", 0.5107, 0.694, 0.8827], ["O", 0.4775, 0.012, 0.7223], ["Sn", 0.6709, 0.4978, 0.9364], ["O", 0.3411, 0.6762, 0.9648], ["Hf", 0.5555, 0.1573, 0.881], ["O", 0.6655, 0.3357, 0.9629], ["O", 0.1798, 0.6929, 0.9166], ["O", 0.098, 0.6205, 0.6556], ["N", 0.5305, 0.3231, 0.914], ["O", 0.359, 0.0681, 0.6541], ["O", 0.9861, 0.3688, 0.7762], ["Sn", 0.7795, 0.6233, 0.7421], ["O", 0.5252, 0.9813, 0.6099], ["Sn", 0.4027, 0.4872, 0.7302], ["N", 0.4976, 0.9951, 0.9627], ["O", 0.817, 0.65, 0.608], ["O", 0.4788, 0.5203, 0.8637], ["Sn", 0.4989, 0.1659, 0.9419], ["Sn", 0.347, 0.1283, 0.8339], ["O", 0.9809, 0.4891, 0.9621], ["N", 0.8238, 0.6662, 0.9598], ["Sn", 0.955, 0.4616, 0.7407], ["O", 0.3233, 0.3622, 0.6988], ["N", 0.3438, 0.9913, 0.9129], ["Sn", 0.4029, 0.3439, 0.8868], ["N", 0.6447, 0.7812, 0.66], ["Hf", 0.2212, 0.1605, 0.7796], ["O", 0.7836, 0.9701, 0.9121], ["O", 0.4822, 0.7966, 0.9181], ["O", 0.0326, 0.8617, 0.6534], ["N", 0.0089, 0.0043, 0.6111], ["N", 0.0889, 0.6883, 0.8594], ["O", 0.4453, 0.6483, 0.702], ["N", 0.527, 0.2903, 0.8563], ["O", 0.9807, 0.0626, 0.8727], ["N", 0.4403, 0.7754, 0.7755], ["N", 0.8398, 0.1874, 0.6109], ["O", 0.3205, 0.1902, 0.6095], ["O", 0.3971, 0.186, 0.7959], ["Hf", 0.8274, 0.8219, 0.6345], ["O", 0.8297, 0.7914, 0.7651], ["N", 0.6725, 0.8151, 0.6084], ["O", 0.6441, 0.3124, 0.6054], ["O", 0.9902, 0.3185, 0.9124], ["Sn", 0.6663, 0.9993, 0.9409], ["O", 0.1553, 0.2856, 0.8041], ["N", 0.1305, 0.4509, 0.7226], ["N", 0.2379, 0.5265, 0.7403], ["O", 0.5188, 0.5035, 0.9637], ["Sn", 0.1606, 0.3321, 0.9253], ["O", 0.0772, 0.6575, 0.7553], ["O", 0.1742, 0.2244, 0.6542], ["O", 0.2023, 0.3727, 0.9633], ["Sn", 0.3386, 0.3813, 0.6326], ["O", 0.2275, 0.5889, 0.8116], ["N", 0.6622, 0.8267, 0.961], ["N", 0.6542, 0.1017, 0.6707], ["O", 0.3403, 0.6993, 0.8687], ["Sn", 0.0166, 0.8377, 0.7981], ["O", 0.9431, 0.768, 0.7173], ["O", 0.5084, 0.4841, 0.6071], ["Sn", 0.2734, 0.6334, 0.6817], ["N", 0.2096, 0.8011, 0.6974], ["Sn", 0.9355, 0.9571, 0.7379], ["Sn", 0.8882, 0.1709, 0.7894], ["Hf", 0.679, 0.4808, 0.6314], ["Hf", 0.6649, 0.1659, 0.6274], ["O", 0.3205, 0.3474, 0.7611], ["O", 0.7935, 0.4692, 0.757], ["N", 0.785, 0.6368, 0.6619], ["Sn", 0.121, 0.2659, 0.6946], ["Sn", 0.6106, 0.4869, 0.8335], ["N", 0.1636, 0.8369, 0.9613], ["Sn", 0.1673, 0.003, 0.933], ["Sn", 0.2022, 0.4588, 0.782], ["N", 0.6038, 0.5424, 0.7208], ["O", 0.8866, 0.0128, 0.6566], ["O", 0.8839, 0.1183, 0.8275], ["O", 0.388, 0.996, 0.8577], ["O", 0.3577, 0.5654, 0.6476], ["O", 0.9815, 0.2886, 0.6697], ["N", 0.9878, 0.8164, 0.9126], ["Sn", 0.5947, 0.6053, 0.6818], ["Sn", 0.1145, 0.6306, 0.6157], ["O", 0.6978, 0.0913, 0.7758], ["N", 0.6616, 0.1621, 0.9191], ["Sn", 0.9858, 0.6979, 0.6783], ["Hf", 0.4758, 0.6365, 0.9446], ["Sn", 0.8478, 0.331, 0.9346], ["O", 0.1738, 0.8396, 0.6072], ["O", 0.2656, 0.2198, 0.8594], ["Sn", 0.0867, 0.1815, 0.8411], ["O", 0.0638, 0.081, 0.7096], ["N", 0.7556, 0.9567, 0.7215], ["Sn", 0.724, 0.9619, 0.6808], ["O", 0.8085, 0.26, 0.7234], ["O", 0.9958, 0.9849, 0.9585], ["Sn", 0.8207, 0.311, 0.6832], ["N", 0.8503, 0.5092, 0.9154], ["O", 0.7646, 0.616, 0.8594], ["N", 0.1363, 0.0429, 0.8184], ["N", 0.1251, 0.9614, 0.7595], ["Sn", 0.0014, 0.6666, 0.9415], ["O", 0.7489, 0.3603, 0.6505], ["O", 0.1182, 0.3647, 0.8598], ["O", 0.9111, 0.5067, 0.7004], ["Sn", 0.1597, 0.5501, 0.8489], ["Sn", 0.408, 0.978, 0.6831], ["Sn", 0.3303, 0.8301, 0.9423], ["Sn", 0.6653, 0.0648, 0.7365], ["Sn", 0.2615, 0.8259, 0.8819], ["O", 0.99, 0.0979, 0.7686], ["Sn", 0.9195, 0.6539, 0.8821], ["O", 0.1669, 0.3432, 0.6081], ["O", 0.4127, 0.8242, 0.6621], ["O", 0.3177, 0.6833, 0.6047], ["Sn", 0.7957, 0.0342, 0.87], ["Sn", 0.156, 0.8327, 0.735], ["O", 0.7042, 0.1431, 0.8641], ["Hf", 0.4962, 0.7739, 0.6289], ["O", 0.6484, 0.8433, 0.8616], ["O", 0.6385, 0.6605, 0.9163], ["O", 0.8264, 0.1703, 0.9621], ["O", 0.5112, 0.4306, 0.6567], ["Hf", 0.8299, 0.8396, 0.9349], ["O", 0.3256, 0.1421, 0.9619], ["O", 0.3539, 0.491, 0.9125], ["N", 0.4023, 0.8474, 0.7804], ["Sn", 0.9973, 0.1738, 0.6301], ["O", 0.2136, 0.1922, 0.9143], ["Sn", 0.1876, 0.0093, 0.6307]]}, "definitions": "The barrier for holes is the channel's valence edge less the insulator's, and that for electrons is the insulator's conduction edge less the channel's. By our own rule, the glass's valence edge passes over one filled level for every 20 anions, which in oxides usually puts it 0.2 to 0.7 eV under the highest, and with nitrogen can put it further. Its conduction edge passes over up to as many empty levels that are spread over fewer than ten atoms.", "notes_on_the_results": {"known_limit": "Against 12 measured cases on GaN and SiC, ten of this method's conduction edges were within about 0.8 eV, as often high as low. MgO's was about 3 eV too low, and that of an oxide of Al and Ti 1.5 eV too high. So a change in the barrier for electrons between insulators was no better than predicting none. "}, "run_times": ["r²SCAN and HSE06 on the channel's crystal (4 atoms): 11 s on 16 vCPUs (Intel Xeon).", "melt, quench and vibrations of the glass with PET-MAD, 6 runs (110 atoms): 2,010 to 2,147 s each on 4 vCPUs (AMD EPYC).", "r²SCAN relaxation of the glass in the DFT code, 6 runs (110 atoms): 217 to 1,774 s each on 16 vCPUs (AMD EPYC, Intel Xeon).", "levels of the glass in the DFT code, once with HSE06 and twice with dielectric-dependent PBE0, 6 runs (110 atoms): 431 to 950 s each on 16 vCPUs (AMD EPYC, Intel Xeon).", "melt and quench of the insulator on the channel with PET-MAD, 10 runs (299 atoms): 1,138 to 5,496 s each on 16 vCPUs (AMD EPYC, Intel Xeon).", "r²SCAN relaxation of the stack in the DFT code, 10 runs (389 atoms): 470 to 986 s each on 16 vCPUs (AMD EPYC, Intel Xeon)."]}